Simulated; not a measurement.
{"formula": "CrC6O6", "space_group": "Pnma", "property": "a structure, formation energy and energy above competing phases from up to four learned potentials", "method": {"name": "a look by learned potentials, starting from the crystal as relaxed in r²SCAN+rVV10", "program": "UPET 0.3.1; MACE 0.3.16; ASE 3.30", "run_in": "the learned potential PET-OMATPES", "as_run": ["Learned potentials relaxed the crystal again, with its symmetry kept, so the structure and all values here come from their relaxations and not from DFT's. They give no moments and no gap. This is PET-OMATPES's structure."], "in_general": "Up to four learned potentials, and not DFT, relax the crystal, its elements and its likeliest competing phases: PET-MAD 1.6 and PET-OMATPES, which learned r²SCAN, and PET-OMat and MACE-MPA-0, which learned PBE. The first that suits it gives the values. None has dispersion or tells magnetic orders apart. For nine in ten dense, nonmagnetic crystals, volume was within 1% of r²SCAN's, and energy above competing phases within 25 meV per atom. ASE relaxes each structure, and our own scripts compare their energies. A gas is taken as a solid, with a fixed correction to r²SCAN's gas in the potentials that learned that functional.", "caveats": ["This crystal's bonds form no network in three dimensions. If its parts are held together only weakly, the volume can be far off, since the energy then changes little with the gaps between them and no potential has dispersion.", "In our tests against r²SCAN, PET-OMATPES's formation energies were typically 0.2 eV too low for each Cr (with a scatter of 0.15)."]}, "notes": ["potential | learned from | space group | volume (Å³ per atom) | formation energy (eV per atom) | height above the lowest mixture (meV per atom)", "Fixed settings of the potentials' relaxations of a crystal and its competing phases, unless a run says otherwise: BFGS moves the atoms and the cell together, in steps of up to 0.15 Å, until the forces are under 0.003 eV/Å or ten energies in a row lie within 0.04 meV per atom. It stops after 300 steps, or fewer in a cell of over 20 atoms, and has then settled only if its energy moved by under 2 meV per atom in the last fifth of those steps."], "structure": {"cell": {"a": 11.274, "b": 10.76, "c": 6.097}, "sites": [["Cr", "4c", 0.1283, 0.25, 0.0579], ["C", "4c", 0.0382, 0.25, 0.7961], ["C", "4c", 0.2199, 0.25, 0.3173], ["C", "8d", 0.0276, 0.1265, 0.1765], ["C", "8d", 0.2267, 0.1242, 0.9385], ["O", "4c", 0.2756, 0.25, 0.4745], ["O", "4c", 0.4848, 0.25, 0.8634], ["O", "8d", 0.0343, 0.5523, 0.753], ["O", "8d", 0.2155, 0.5474, 0.3659]], "relaxed_in": "r²SCAN+rVV10", "starting_structure": "a calculated one from the Materials Project"}, "values": {"volume_in_a_learned_potential_at_its_own_relaxed_structure_in_Å³_per_atom": 15.15, "formation_energy_in_a_learned_potential_at_its_own_relaxed_structures_in_eV_per_atom": -0.716, "energy_above_competing_phases_in_a_learned_potential_at_its_own_relaxed_structures_in_meV_per_atom": 422}, "notes_on_the_results": {"notes": ["Learned potentials relaxed the crystal again, with its symmetry kept, so the structure and all values here come from their relaxations and not from DFT's. They give no moments and no gap. This is PET-OMATPES's structure.", "Relaxed CrC₆O₆: space group Pnma, 52 atoms in the primitive cell, 15.15 Å³ per atom, 1.86 g/cm³", "{\"group\": \"Pnma\", \"cell\": {\"a\": 11.511, \"b\": 10.939, \"c\": 6.257}, \"sites\": [[\"Cr\", \"4c\", 0.128, 0.25, 0.0641], [\"C\", \"4c\", 0.0416, 0.25, 0.8057], [\"C\", \"4c\", 0.2165, 0.25, 0.32], [\"C\", \"8d\", 0.0286, 0.1277, 0.1772], [\"C\", \"8d\", 0.2258, 0.1262, 0.949], [\"O\", \"4c\", 0.2704, 0.25, 0.4751], [\"O\", \"4c\", 0.4908, 0.25, 0.8527], [\"O\", \"8d\", 0.0327, 0.5539, 0.7559], [\"O\", \"8d\", 0.2161, 0.5507, 0.3787]]}", "Neighbours: Cr has 6 C at 1.90 Å [CrC₆ octahedron]. C1, C2, C3 and C4 have 1 O at 1.15 Å and 1 Cr at 1.90 Å (O–C–Cr 179 to 180°). O1, O2, O3 and O4 have 1 C at 1.15 Å.", "The strongest bonds, judged by their lengths, form separate CrC₆O₆ groups, and the shortest contact between those is O–O at 3.17 Å.", "PET-OMATPES | r²SCAN | Pnma | 15.15 | −0.716 | 422", "PET-OMat | PBE | Pnma | 18.80 | not given | not given", "MACE-MPA-0 | PBE | Pnma | 18.20 | not given | not given", "Each potential's energies are on its own scale. It relaxed the elements too, and the listed phases that were likeliest to compete: 5 compounds of other formulas. In PET-OMATPES the energy above these competing phases is 422 meV per atom, which is the height above the mixture.", "PET-MAD is left out, since it learned from calculations without spin. PET-OMat and MACE-MPA-0 learned the oxides and fluorides of Cr with a Hubbard U and the metal without, so those energies can't be compared. Given the above, the following numbers count as no result, and can be far off. PET-MAD gave a volume of 15.44 Å³ per atom, a formation energy of −0.786 eV per atom and a height of 297 meV per atom above the lowest mixture. PET-OMat gave a formation energy of −0.416 eV per atom and a height of 488 meV per atom above the lowest mixture. MACE-MPA-0 gave a formation energy of −0.337 eV per atom and a height of 525 meV per atom above the lowest mixture.", "In PET-OMATPES and PET-MAD, the lowest mixture is 52% CO₂ (from Alexandria, space group Pa-3), 29% elemental C (space group P6_3/mmc) and 19% Cr₂O₃ (from the Materials Project, space group R-3c), by atoms. In PET-OMat and MACE-MPA-0, it is 69% CO₂ (from Alexandria, space group Pa-3), 23% elemental C (space group P6_3/mmc) and 8% elemental Cr (space group Im-3m), by atoms.", "In our tests against r²SCAN, PET-OMATPES's formation energies were typically 0.2 eV too low for each Cr (with a scatter of 0.15). In PET-OMat and MACE-MPA-0, which learned PBE, the volume is at least 20% larger than in PET-OMATPES, which learned r²SCAN, where about 2% is usual. This crystal's bonds form no network in three dimensions. If its parts are held together only weakly, the volume can be far off, since the energy then changes little with the gaps between them and no potential has dispersion.", "Relaxing the crystal took 54 steps in PET-OMATPES (from PET-OMat's result), 60 steps in PET-OMat and 55 steps in MACE-MPA-0."]}, "run_times": {"this_calculation": ["The learned potentials MACE-MPA-0, PET-MAD, PET-OMat and PET-OMATPES, relaxation in each, 11 runs: from 23 s (1 atom) to 2.0 min (52 atoms) on 4 vCPUs (AMD EPYC), summing to 9.7 min."]}}